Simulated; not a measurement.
{"formula": "Mg3As2", "space_group": "Ia-3", "property": "point defect", "of": {"defect": "Cu on Mg's site"}, "method": {"name": "HSE06 supercell at one k-point, with the atoms held where r²SCAN left them after a search in PBEsol, and corrected for its size", "program": "VASP 6.6.1, with our DFT code for the band gap and the permittivities, and pydefect 0.10.1 for the correction", "known_error": "Only two deep acceptors' levels were checked, which were 0.06 and 0.13 eV deeper than measured; it binds localised holes less deeply than our study in r²SCAN, by up to 2 eV in the widest gaps."}, "notes": ["VASP then ran HSE06 on five of the defect's structures and on the perfect cell, with the atoms held. Those are the states that were stable in r²SCAN or might become so, with any other spin that lay lowest in PBEsol but that neither of the two could hold, and the hybrid hasn't tested any other charge. The valence-band top is the perfect cell's highest level, moved by r²SCAN's step from its k-point to the true top, and the gap of 2.1 eV is HSE06's by our DFT code.", "Where Cu has a partly filled d or f shell, its levels are less sure, since its structures and spins come from semilocal functionals, and a hybrid too can misplace such a shell.", "Each charge's spin was chosen at a k-point that splits degenerate levels, and in PBEsol unless another came close there, so a higher one may be the true one. Only the nearest neighbours are listed, so longer bonds may be left out.", "The remaining notes are on the crystal's structure and ground state.", "The gap in r²SCAN is typically 20 to 30% too narrow, by our tests."], "caution": "Some of these results are doubtful; see the notes after them.", "values": {"host_band_gap_eV": 2.05, "stable_charges": null, "transition_levels": [{"charges": "+1/0", "above_valence_band_eV": null, "below_conduction_band_eV": null}, {"charges": "0/-1", "above_valence_band_eV": null, "below_conduction_band_eV": null}]}, "structure": {"cell": {"a": 12.362}, "sites": [["Mg", "48e", 0.105, 0.1357, 0.6295], ["As", "8a", 0, 0, 0], ["As", "24d", 0.2722, 0, 0.25]], "relaxed_in": "r²SCAN", "starting_structure": "a calculated one from the Materials Project"}, "ground_state": {"method": "r²SCAN", "program": "our DFT code", "energy_above_hull_meV_per_atom": 0, "magnetic_order": "none"}, "notes_on_the_results": {"notes": ["Charges from +3 to −3 were calculated, in a supercell of 80 atoms whose images lie 12.4 Å apart. There, at one mean-value k-point, away from Γ, VASP relaxed 27 defect structures with PBEsol, and then, with r²SCAN, the best at each charge that the defect held. A relaxation stops, often at its first step in the second functional, once it is predicted to gain under 4 meV more in the first or 8 meV in the second, and that gain is counted. One that runs out of steps may have up to 50 meV left. The size correction (after Kumagai and Oba) uses a static permittivity of 11.7.", "As the Fermi level rises through the gap, the defect's charge seems to go from +1 to 0, then −1. (+1/0) isn't settled: at a charge of 0, the study in r²SCAN, with self-interaction taken out, traps its hole, and the hybrid binds it less than that study does, and by under 0.6 eV if at all, on a structure from that study. The charge of +1 may not be stable at all, since the state at a charge of 0 may lie lower. (0/−1) isn't settled: at a charge of 0, the study in r²SCAN, with self-interaction taken out, traps its hole, and the hybrid binds it less than that study does, and by under 0.6 eV if at all, on a structure from that study.", "Counting from the valence-band top, the study from r²SCAN's energies, in the same gap, has (+1/0) unsettled at 0.21 eV; (0/−1) at 0.80 eV. That study's energy at a charge of 0 isn't plain r²SCAN's, whose self-interaction tends to spread a carrier. The trapped hole's energy is taken from its orbital, as calculated in the same structure without that carrier. Not all of that study's levels are settled.", "At a charge of −1, it has 4 As at 2.54 to 2.63 Å and 2 Mg at 3.05 to 3.09 Å, where Mg had 4 As at 2.61 to 2.71 Å. At a charge of +1, with two unpaired electrons and 61% of the atoms' spin on one Cu and three As, it has 4 As at 2.50 to 2.55 Å, where Mg had 4 As at 2.61 to 2.71 Å.", "With self-interaction taken out, the study in r²SCAN traps a hole 0.80 eV from the valence-band top, at a charge of 0. Methods can differ by half an eV or more on such a carrier, even on one structure.", "These further numbers aren't settled. A state at a charge of 0 isn't counted, since a carrier is bound less than in r²SCAN with its self-interaction taken out. If it is counted, then by HSE06's own states, at +2, +1, 0 and −1, (+1/0) lies 0.14 eV above the valence-band top, and (0/−1) lies 0.48 eV above the valence-band top."]}, "run_times": {"this_property": ["Our DFT code, r²SCAN single point (40 atoms, 3×3×3 k-mesh): 24 s on 4 vCPUs (Intel Xeon).", "Our DFT code, HSE06 single point (40 atoms, 2×2×2 k-mesh): 64 s on 32 vCPUs (Intel Xeon).", "Our DFT code, r²SCAN single point with band energies (40 atoms, 3×3×3 k-mesh, bands at 4 k-points): 10 s on 16 vCPUs (Intel Xeon).", "Our DFT code, r²SCAN DFPT Γ-point phonons, permittivity and Born charges with their ground state (40 atoms, 3×3×3 k-mesh, further k-points of its own for the field's response): 2.6 min on 16 vCPUs (AMD EPYC).", "pydefect, finite-size charge corrections, 37 runs: 2 to 4 s each on 4 vCPUs, summing to 90 s.", "Its runs, timed or not, include those on the perfect crystal, and the semilocal search for the defect's structures."]}}